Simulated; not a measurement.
{"material": "WIr", "structure_type": "space group Pmma", "space_group": "Pmma (51)", "method": "Plane-wave PAW DFT, on a perfect, fully ordered crystal. r²SCAN, PBEsol and RPBE each relaxed it at 0 K within its space group, and searched its primitive cell for a lower electronic or magnetic state. Each keeps its own lattice. The main method is r²SCAN, whose lattice and moments any further method takes, with no such search. Spin–orbit coupling is left out unless it's named. The linearised Boltzmann equation was solved with harmonic phonons and their couplings from density-functional perturbation theory. It leaves out thermal expansion, anharmonicity, defects, and scattering by other electrons or by spins. A mean resistivity is that of the mean conductivity. A mean free path is the Fermi surface's ρλ over the resistivity, unless it's weighted by the current.", "lab_check": "This method missed its lab check. At room temperature the main method differed from the measured phonon-limited resistivities of 10 compounds by a factor of 1.6 on average (7 too low). Studies of one compound can differ by 70%. It differed from 16 less certain values, most of which include defects' resistance, by a factor of 1.9 on average (15 too low).", "conventional_cell_by_method": {"r²SCAN": {"a_A": 4.457, "b_A": 2.7667, "c_A": 4.8272}, "PBEsol": {"a_A": 4.4409, "b_A": 2.7571, "c_A": 4.8073}, "RPBE": {"a_A": 4.5005, "b_A": 2.7947, "c_A": 4.8754}}, "primitive_cell_in_r²SCAN": {"vectors_A": [[4.457, 0.0, 0.0], [0.0, 2.7667, 0.0], [0.0, 0.0, 4.8272]], "fractional_sites": [["W", 0.25, 0.0, 0.1725], ["W", 0.75, 0.0, 0.8275], ["Ir", 0.25, 0.5, 0.6768], ["Ir", 0.75, 0.5, 0.3232]]}, "by_method": {"r²SCAN": {"resistivity_uohm_cm": {"295 K": {"along a": 11.7, "along b": 11.6, "along c": 11.6, "mean": 11.6}, "373 K": {"along a": 15.0, "along b": 14.9, "along c": 14.9, "mean": 14.9}, "673 K": {"along a": 26.9, "along b": 26.7, "along c": 27.1, "mean": 26.9}}, "at_295_K": {"mean_free_path_nm": {"along a": 5.89, "along b": 5.93, "along c": 8.02}, "current_weighted_mean_free_path_nm": {"along a": 7.34, "along b": 7.13, "along c": 8.99}}, "on_the_0_K_Fermi_surface": {"electron_phonon_coupling": 0.507, "transport_coupling": {"along a": 0.52, "along b": 0.552, "along c": 0.41}, "log_mean_phonon_meV": 16.8, "squared_plasma_energy_eV2": {"along a": 45.8, "along b": 49.0, "along c": 39.3}}}, "PBEsol": {"resistivity_uohm_cm": {"295 K": {"along a": 9.92, "along b": 9.9, "along c": 10.4, "mean": 10.1}, "373 K": {"along a": 12.7, "along b": 12.7, "along c": 13.4, "mean": 12.9}, "673 K": {"along a": 23.0, "along b": 22.9, "along c": 24.5, "mean": 23.4}}, "at_295_K": {"mean_free_path_nm": {"along a": 6.82, "along b": 6.87, "along c": 8.76}, "current_weighted_mean_free_path_nm": {"along a": 8.17, "along b": 8.01, "along c": 9.7}}, "on_the_0_K_Fermi_surface": {"electron_phonon_coupling": 0.427, "transport_coupling": {"along a": 0.432, "along b": 0.456, "along c": 0.367}, "log_mean_phonon_meV": 17.6, "squared_plasma_energy_eV2": {"along a": 46.1, "along b": 48.6, "along c": 39.0}}}, "RPBE": {"resistivity_uohm_cm": {"295 K": {"along a": 11.9, "along b": 11.7, "along c": 12.2, "mean": 11.9}, "373 K": {"along a": 15.2, "along b": 15.0, "along c": 15.6, "mean": 15.3}, "673 K": {"along a": 27.3, "along b": 27.0, "along c": 28.5, "mean": 27.6}}, "at_295_K": {"mean_free_path_nm": {"along a": 5.92, "along b": 6.0, "along c": 7.83}, "current_weighted_mean_free_path_nm": {"along a": 7.22, "along b": 7.09, "along c": 8.72}}, "on_the_0_K_Fermi_surface": {"electron_phonon_coupling": 0.464, "transport_coupling": {"along a": 0.473, "along b": 0.5, "along c": 0.39}, "log_mean_phonon_meV": 16.3, "squared_plasma_energy_eV2": {"along a": 41.9, "along b": 44.7, "along c": 35.7}}}, "r²SCAN with spin–orbit coupling": {"resistivity_uohm_cm": {"295 K": {"along a": 15.6, "along b": 12.9, "along c": 13.8, "mean": 14.0}, "373 K": {"along a": 19.9, "along b": 16.5, "along c": 17.7, "mean": 17.9}, "673 K": {"along a": 36.3, "along b": 30.1, "along c": 32.6, "mean": 32.8}}, "at_295_K": {"mean_free_path_nm": {"along a": 5.61, "along b": 5.6, "along c": 7.16}, "current_weighted_mean_free_path_nm": {"along a": 6.82, "along b": 6.52, "along c": 7.98}}, "on_the_0_K_Fermi_surface": {"electron_phonon_coupling": 0.481, "transport_coupling": {"along a": 0.49, "along b": 0.51, "along c": 0.408}, "log_mean_phonon_meV": 16.9, "squared_plasma_energy_eV2": {"along a": 33.4, "along b": 42.0, "along c": 32.8}}}}, "mean_resistivity_at_295_K": {"range_across_methods_as_percent_of_their_mean": 33.0, "over_copper's_in_the_same_functional": {"r²SCAN": 7.02, "PBEsol": 6.21, "RPBE": 6.4, "r²SCAN with spin–orbit coupling": 8.43}}, "convergence_in_r²SCAN_at_295_K": {"meshes": {"electrons": [12, 20, 12], "phonons": [3, 5, 3], "scattering": [12, 20, 12]}, "compared_with": "only a scattering mesh of half the divisions", "largest_change_of_the_resistivity_along_an_axis_percent": -0.8}, "run_times": ["r²SCAN relaxation of the crystal, with a search for lower electronic states, in the DFT code (4 atoms): 258 s on 32 vCPUs (Intel Xeon).", "PBEsol relaxation of the crystal, with a search for lower electronic states, in the DFT code (4 atoms): 37 s on 32 vCPUs (AMD EPYC).", "RPBE relaxation of the crystal, with a search for lower electronic states, in the DFT code (4 atoms): 136 s on 32 vCPUs (Intel Xeon).", "r²SCAN phonons and phonon-limited resistivity, in the DFT code, 2 runs (4 atoms): 480 to 780 s each on 32 vCPUs (AMD EPYC).", "PBEsol phonons and phonon-limited resistivity, in the DFT code, 2 runs (4 atoms): 579 to 703 s each on 32 vCPUs (AMD EPYC).", "RPBE phonons and phonon-limited resistivity, in the DFT code, 2 runs (4 atoms): 322 to 415 s each on 32 vCPUs (AMD EPYC).", "r²SCAN with spin–orbit coupling phonons and phonon-limited resistivity, in the DFT code, 2 runs (4 atoms): 4,143 to 10,505 s each on 32 vCPUs (AMD EPYC, AMD EPYC 9755)."]}